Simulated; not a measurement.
{"formula": "GaF3", "space_group": "R-3c", "property": "electronic permittivity and Born charges", "method": {"name": "HSE06 perturbation theory, with the ions held, on the structure from r²SCAN", "program": "dft", "known_error": "In our tests of HSE06 on 19 crystals without moments, the electronic permittivity was typically 2% from the measured one, and at worst 35% too low."}, "notes": ["The indices and the reflectance, at normal incidence, hold well below the gap and above the vibrations, and the polarisability is by Clausius and Mossotti's relation. A single permittivity is a mean over directions, and the single index and the reflectance follow from the mean electronic permittivity. The principal indices are listed lowest first, and the birefringence is their spread.", "Tensors have x along a and y in the plane of a and b, and a Born tensor is that of the atom at its site's listed position, with a row for each direction of the field.", "The structure's stability wasn't tested in HSE06.", "The remaining notes are on the crystal's structure and ground state.", "The gap of a halide in r²SCAN is typically 25 to 35% too narrow, by our tests."], "structure": {"cell": {"a": 4.936, "c": 13.1}, "sites": [["Ga", "6b", 0, 0, 0], ["F", "18e", 0.3805, 0, 0.25]], "relaxed_in": "r²SCAN", "starting_structure": "a measured one from the Crystallography Open Database"}, "values": {"electronic_permittivity": 2.16, "refractive_index": 1.47, "principal_refractive_indices": [1.468, 1.468, 1.476], "birefringence": 0.008, "reflectance_below_the_gap": 0.036, "electronic_polarisability_Å3_per_formula_unit": 3.07, "electronic_permittivity_tensor": [[2.15, 0, 0], [0, 2.15, 0], [0, 0, 2.18]], "born_charges_e": [{"site": "Ga", "mean": 3.24, "tensor": [[3.2, -0.26, 0], [0.26, 3.2, 0], [0, 0, 3.31]]}, {"site": "F", "mean": -1.08, "tensor": [[-0.76, 0, 0], [0, -1.38, -0.52], [0, -0.52, -1.1]]}]}, "measured": ["Measured: refractive index 1.457 (at 589 nm, only one index listed).", "Measured: refractive index 1.457 (at 589 nm)."], "ground_state": {"method": "r²SCAN", "program": "dft", "energy_above_hull_meV_per_atom": 0, "magnetic_order": "none"}, "run_times": {"this_property": ["HSE06 single point (8 atoms, 3×3×3 k-mesh): 5 s on 16 vCPUs (AMD EPYC).", "HSE06 DFPT permittivity and Born charges with their ground state (8 atoms, 3×3×3 k-mesh, 4×4×4 k-mesh for the field's response in a reduced basis, 3×3×3 k-mesh for the exact exchange in that response): 2.5 min on 16 vCPUs (AMD EPYC).", "Together these used 41 vCPU-minutes."]}}